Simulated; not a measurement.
{"formula": "KNiScS3", "space_group": "P2_1/m", "property": "magnetic ground state among collinear orders", "method": {"name": "r²SCAN", "program": "dft", "known_error": "On insulators without a U in our tests, it told rightly whether a magnet has a net moment or is an antiferromagnet in 124 of 135, missed measured ordered moments by 0.4 μB on average, and gave an order to 9 of 22 that really have none. Its competing phases and elements may have used any of our builds. Put on one zero, their energies agreed within 0.13 meV per atom in nine of ten, but about one magnetic run in fifty ended in another state."}, "notes": ["The moments are spins alone, and a site's is that within a sphere whose radius is about 0.4 of its atom's shortest bond.", "A label such as S1 counts that element's sites, in the structure's order.", "r²SCAN's large moments can open a gap in a chalcogenide or pnictide of Fe, Co or Ni that is really a metal, as FeSe is, though a real gap may also be over twice as wide."], "caution": "Some of these results are doubtful; see the notes after them.", "values": {"magnetic_order": "antiferromagnetic", "kind_of_order_is_decided_in_this_method": true, "net_moment_μB_per_formula_unit": 0.0, "site_moments_μB": {"Ni": [1.12, -1.12, 1.09, -1.09], "S1": [0.09, -0.09], "S3": [0.22, -0.22, 0.06, -0.06]}, "list_of_orders": [{"order": "spins opposed in none of the Ni–Ni pairs at 2.61 Å, all at 8.09 Å and all at 8.15 Å", "energy_meV_per_magnetic_atom": -1.6}, {"order": "parallel spins", "energy_meV_per_magnetic_atom": 0}, {"order": "spins opposed in none of the Ni–Ni pairs at 2.61 Å, all at 8.09 Å and none at 8.15 Å", "energy_meV_per_magnetic_atom": 2.3}, {"order": "spins opposed in none of the Ni–Ni pairs at 2.61 Å, none at 8.09 Å and all at 8.15 Å", "energy_meV_per_magnetic_atom": 3.3}, {"order": "the ground state's order (spins opposed in 1/4 of the Ni–Ni pairs at 2.61 Å, 1/4 at 8.09 Å and 3/4 at 8.15 Å)", "energy_meV_per_magnetic_atom": 8.9}, {"order": "spins opposed in all of the Ni–Ni pairs at 2.61 Å, all at 8.09 Å and none at 8.15 Å", "energy_meV_per_magnetic_atom": 75}]}, "structure": {"cell": {"a": 8.522, "b": 3.763, "c": 9.05, "beta": 109.16}, "sites": [["K", "2e", 0.2016, 0.25, 0.2306], ["Ni", "2e", 0.0795, 0.25, 0.5964], ["Sc", "2e", 0.6654, 0.25, 0.1383], ["S", "2e", 0.124, 0.25, 0.8552], ["S", "2e", 0.5357, 0.25, 0.8439], ["S", "2e", 0.806, 0.25, 0.457]], "relaxed_in": "r²SCAN", "starting_structure": "a calculated one from the Alexandria database"}, "ground_state": {"method": "r²SCAN", "program": "dft", "energy_above_hull_meV_per_atom": 51}, "notes_on_the_results": {"notes": ["By their coarse meshes of k-points, the list's energies can be several meV off.", "Spins are opposed in 1/4 of the Ni–Ni pairs at 2.62 Å and in half at 3.76 Å.", "This is the lowest state found from 11 collinear starts. The list's distances and energies, per Ni, are from rougher runs with fewer k-points, on the structure relaxed from parallel spins. With the two compared states relaxed and with the full k-points, this state lies 2.7 meV per Ni below parallel spins. The order that is lowest in the list ends 1.1 meV per Ni above this one. The list leaves out further states, from +18.7 up.", "In its magnetic order, a distortion shifts atoms by up to 0.05 Å, which is averaged out in the structure that is given. Before that averaging, half of Ni has 4 S (1 at 2.22, 1 at 2.24 and 2 at 2.25 Å) and half has 4 S (2 at 2.25, 1 at 2.26 and 1 at 2.27 Å)."]}}